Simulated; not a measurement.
{"formula": "ZrNi4As2", "space_group": "P4_2/mnm", "property": "surface energy and work function", "of": {"face": "(2 1 1)", "termination": "Ni, with NiAs at 0.13 Å beneath it as cut"}, "method": {"name": "r²SCAN on a slab", "program": "dft", "known_error": "In our r²SCAN tests, work functions were 0.2 eV too low on average and up to 0.7 (37 faces of 16 crystals), and five elements' mean surface energies within 21% of measurement; compounds' are untested."}, "notes": ["The surface stress is rough: in our test on one face of a metal, it went from 0.8 to 1.9 N/m with the mesh and the thickness.", "The cut breaks 18.3 Zr–Ni (3.09 to 3.12 Å), 15.7 Ni–Ni (2.53 to 2.58 Å), 13.0 Ni–As (2.34 Å), 7.8 Zr–As (2.82 to 2.85 Å) and 2.6 Zr–Zr (3.72 Å) bonds per nm², for the two new faces together.", "The slab is bare and stoichiometric. A learned potential (PET-OMat) chose its cut and starting positions, from which r²SCAN relaxed it. A reconstruction may have been missed, and no other thickness was tried."], "caution": "Some of these results are doubtful; see the notes after them.", "values": {"surface_energy_J_per_m2": 1.52, "work_function_eV": 4.51, "tensile_surface_stress_averaged_over_directions_N_per_m": 1.7, "outer_atoms_move_out_from_slab_middle_A": {"Ni": -0.22}}, "structure": {"cell": {"a": 7.037, "c": 3.719}, "sites": [["Zr", "2a", 0, 0, 0], ["Ni", "8i", 0.1559, 0.5895, 0], ["As", "4f", 0.2829, 0.2829, 0]], "relaxed_in": "r²SCAN", "starting_structure": "a calculated one from the Materials Project", "slab": {"atoms": 70, "thickness_A": 12.0, "surface_cell": {"a": 7.96, "b": 10.24, "gamma": 109.8}}}, "ground_state": {"method": "r²SCAN", "program": "dft", "energy_above_hull_meV_per_atom": 0, "magnetic_order": "ferromagnetic", "kind_of_order_is_decided_in_this_method": false}, "notes_on_the_results": {"notes": ["The slab loses the crystal's weak moments, of up to 0.13 μB, so its energy is counted from the crystal without them. A run can lose moments even where they would lower its energy, so a slab with moments may be lower.", "The remaining notes are on the crystal's structure and ground state.", "The magnetic order is undecided, since the lowest states are too close to rank with confidence. DFT often gives a metal weak moments that the real one lacks, so this one's may not be real."]}, "run_times": {"this_property": ["The learned potential PET-OMat, first guess at the structure, which DFT may not use (14 atoms): 8 s on 4 vCPUs (AMD EPYC).", "The learned potential PET-OMat, screening and relaxations of candidate slabs, 3 runs (at most 96 atoms): from 70 s (1 face) to 4.5 min (11 faces) on 16 vCPUs (AMD EPYC), summing to 8.5 min.", "r²SCAN relaxation in a fixed cell, 5 runs (spin-polarised, cell with vacuum): from 1.9 min (28 atoms, 60 k-points, 5 steps) to 13 min (84 atoms, 25 k-points, 5 steps) on 16 vCPUs (AMD EPYC), summing to 38 min.", "r²SCAN single point, 13 runs: from 57 s (14 atoms, 1,134 k-points) to 16 min (84 atoms, 64 k-points, spin-polarised, cell with vacuum) on 16 vCPUs (AMD EPYC), summing to 44 min.", "Together these used 24 vCPU-hours.", "These runs were for 4 cuts of its faces together."]}}